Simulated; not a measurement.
{"formula": "C16H15NO3", "space_group": "P-1", "property": "orbital make-up of the electronic states", "method": {"name": "r²SCAN+rVV10, with Löwdin's projections of the states", "program": "our DFT code", "known_error": "In our tests on 61 crystals, our DFT code and VASP agreed within 0.05 eV on a centre and 1 point on a share nine times in ten, but another choice of orbitals often changes a share by 10 to 60% of itself, and typically moves a centre by 0.1 eV, or by 0.3 for an early metal's d and 0.7 for a metal's p."}, "notes": ["Our DFT code projects the states on free atoms' orbitals, made orthogonal by Löwdin's method, and our own script averages over energy, so counts and shares are approximate.", "A shell's centre is the mean energy of the middle 80% of its filled states, over all its element's atoms, and its marks are the means around their 10% and 90% points. Its count includes its share of the bonds, so a formally empty shell has one too.", "What a shell has below the lowest energy that is counted, as in the 2s bands of N, O and F, is left out, so its count can be short.", "Energies are from the valence-band top, and states are counted down to −12 eV. A shell may have gaps between its marks, so its centre is a mean and needn't be a level. Weight in a distant band can pull a mark far out, and the centre too.", "The shares of the highest filled and the lowest empty state are means over any states that are degenerate with them. Those within 0.3 eV can differ, since a flatter band nearby can outweigh that state.", "The rest of the states lies in shells that aren't named, such as most elements' outer s, or in no orbital, as between the atoms.", "The remaining notes are on the crystal's structure and ground state.", "In a crystal of molecules, the gap in r²SCAN+rVV10 was typically 35 to 45% narrower than by G₀W₀ in our tests."], "structure": {"cell": {"a": 6.906, "b": 9.136, "c": 10.013, "alpha": 89.28, "beta": 77.48, "gamma": 70.61}, "sites": [["C", "2i", 0.0064, 0.2892, 0.162], ["C", "2i", 0.0197, 0.7166, 0.0841], ["C", "2i", 0.0432, 0.3447, 0.3846], ["C", "2i", 0.0661, 0.8509, 0.7849], ["C", "2i", 0.0692, 0.2482, 0.775], ["C", "2i", 0.1076, 0.2572, 0.0111], ["C", "2i", 0.1323, 0.3281, 0.2508], ["C", "2i", 0.1632, 0.6832, 0.5841], ["C", "2i", 0.2206, 0.5885, 0.8132], ["C", "2i", 0.2564, 0.6531, 0.0341], ["C", "2i", 0.2599, 0.8266, 0.8472], ["C", "2i", 0.2849, 0.186, 0.7349], ["C", "2i", 0.317, 0.5679, 0.6578], ["C", "2i", 0.3279, 0.1915, 0.9678], ["C", "2i", 0.3876, 0.9479, 0.3724], ["C", "2i", 0.411, 0.1583, 0.8297], ["H", "2i", 0.0301, 0.7328, 0.2984], ["H", "2i", 0.0564, 0.0367, 0.1838], ["H", "2i", 0.1137, 0.37, 0.4642], ["H", "2i", 0.231, 0.6811, 0.4748], ["H", "2i", 0.2217, 0.4787, 0.8572], ["H", "2i", 0.2228, 0.9078, 0.9357], ["H", "2i", 0.2838, 0.3415, 0.2083], ["H", "2i", 0.263, 0.9279, 0.4492], ["H", "2i", 0.318, 0.5309, 0.0573], ["H", "2i", 0.328, 0.7154, 0.0898], ["H", "2i", 0.3489, 0.4495, 0.618], ["H", "2i", 0.3841, 0.8474, 0.7693], ["H", "2i", 0.3765, 0.07, 0.3741], ["H", "2i", 0.4279, 0.1667, 0.0406], ["H", "2i", 0.4665, 0.5904, 0.6378], ["O", "2i", 0.1235, 0.8399, 0.6388], ["O", "2i", 0.3812, 0.9001, 0.2377], ["O", "2i", 0.41, 0.1458, 0.6054], ["N", "2i", 0.3289, 0.6637, 0.8867]], "relaxed_in": "r²SCAN+rVV10", "starting_structure": "a measured one from the Crystallography Open Database"}, "values": {"filled_shells": {"C 2p": {"electrons_per_atom": 2.7, "centre_eV": -5.49, "lower_mark_eV": -9.6, "upper_mark_eV": -1.6}, "H 1s": {"electrons_per_atom": 0.7, "centre_eV": -5.99, "lower_mark_eV": -9.8, "upper_mark_eV": -2.9}, "O 2p": {"electrons_per_atom": 4.3, "centre_eV": -4.96, "lower_mark_eV": -9.2, "upper_mark_eV": -1.2}, "N 2p": {"electrons_per_atom": 3.4, "centre_eV": -3.81, "lower_mark_eV": -8.9, "upper_mark_eV": -0.3}}, "shares_within_0.3_eV_of_the_valence_band_top_percent": {"C 2p": 53, "N 2p": 20, "O 2p": 19, "H 1s": 5, "the rest": 4}, "shares_within_0.3_eV_of_the_conduction_band_bottom_percent": {"C 2p": 83, "O 2p": 4, "H 1s": 3, "the rest": 9}, "shares_of_the_highest_filled_state_percent": {"C 2p": 54, "O 2p": 19, "N 2p": 18, "H 1s": 4, "the rest": 4}, "shares_of_the_lowest_empty_state_percent": {"C 2p": 84, "H 1s": 4, "O 2p": 4, "the rest": 8}}, "ground_state": {"method": "r²SCAN+rVV10", "program": "our DFT code", "energy_above_hull_meV_per_atom": 255, "magnetic_order": "none"}, "notes_on_the_results": {"notes": ["The remaining notes are on the crystal's structure and ground state.", "Its volume ends 5% smaller than in the measured structure from which it began. The calculation leaves out thermal and zero-point expansion."]}, "run_times": {"this_property": ["Our DFT code, r²SCAN+rVV10 single point with density of states (70 atoms, 36 k-points, 378-point k-mesh for the density of states): 2.8 min on 16 vCPUs (Intel Xeon)."]}}